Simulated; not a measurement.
{"formula": "V4CAs2N", "space_group": "P-3m1", "property": "orbital make-up of the electronic states", "method": {"name": "r²SCAN, with Löwdin's projections of the states", "program": "our DFT code", "known_error": "In our tests on 61 crystals, our DFT code and VASP agreed within 0.05 eV on a centre and 1 point on a share nine times in ten, but another choice of orbitals often changes a share by 10 to 60% of itself, and typically moves a centre by 0.1 eV, or by 0.3 for an early metal's d and 0.7 for a metal's p."}, "notes": ["Our DFT code projects the states on free atoms' orbitals, made orthogonal by Löwdin's method, and our own script averages over energy, so counts and shares are approximate.", "A shell's centre is the mean energy of the middle 80% of its filled states, over all its element's atoms, and its marks are the means around their 10% and 90% points. Its count includes its share of the bonds, so a formally empty shell has one too.", "What a shell has below the lowest energy that is counted, as in the 2s bands of N, O and F, is left out, so its count can be short.", "Energies are from the Fermi level, and states are counted down to −12 eV, or −17 for As 4s. A shell may have gaps between its marks, so its centre is a mean and needn't be a level. Weight in a distant band can pull a mark far out, and the centre too.", "Densities of states are of both spins, and are converged to about 5%, except beside narrow peaks and in dips. Those at the Fermi level are averaged over about 0.1 eV, so beside a steep edge they take in its tail.", "The rest of the states lies in shells that aren't named, such as most elements' outer s, or in no orbital, as between the atoms. Most metals' empty p shells aren't projected on, so their neighbours' counts and shares take in part of that weight.", "The remaining notes are on the crystal's structure and ground state.", "r²SCAN can give a metal moments that are too large, or that the real one lacks, and can choose the wrong order."], "structure": {"cell": {"a": 3.097, "c": 11.405}, "sites": [["V", "2d", "1/3", "2/3", 0.0908], ["V", "2d", "1/3", "2/3", 0.4122], ["C", "1a", 0, 0, 0], ["As", "2d", "1/3", "2/3", 0.7503], ["N", "1b", 0, 0, 0.5]], "relaxed_in": "r²SCAN", "starting_structure": "a calculated one from the Open Quantum Materials Database"}, "values": {"filled_shells": {"V 3d": {"electrons_per_atom": 3.8, "centre_eV": -2.77, "lower_mark_eV": -6.4, "upper_mark_eV": -0.4}, "C 2p": {"electrons_per_atom": 3.3, "centre_eV": -4.51, "lower_mark_eV": -6.1, "upper_mark_eV": -3.1}, "As 4s": {"electrons_per_atom": 1.6, "centre_eV": -11.97, "lower_mark_eV": -13.8, "upper_mark_eV": -8.2}, "As 4p": {"electrons_per_atom": 3.6, "centre_eV": -4.12, "lower_mark_eV": -6.6, "upper_mark_eV": -1.3}, "N 2p": {"electrons_per_atom": 4.1, "centre_eV": -6.21, "lower_mark_eV": -7.4, "upper_mark_eV": -4.4}}, "states_at_the_fermi_level_per_eV_per_atom": 0.66, "mean_states_per_eV_per_atom_in_ranges_from_the_fermi_level": {"−1.5 to 0 eV": 0.53, "−0.3 to 0 eV": 0.63, "0 to 0.3 eV": 0.82, "0 to 1.5 eV": 0.89}, "shares_at_the_fermi_level_percent": {"V 3d": 87, "As 4p": 7, "N 2p": 3, "C 2p": 1, "As 4s": 1, "the rest": 2}, "states_at_the_fermi_level_per_eV_per_atom_of_its_element": {"V 3d": 1.14, "C 2p": 0.064, "As 4s": 0.014, "As 4p": 0.18, "N 2p": 0.13}}, "ground_state": {"method": "r²SCAN", "program": "our DFT code", "energy_above_hull_meV_per_atom": 87, "magnetic_order": "antiferromagnetic"}, "notes_on_the_results": {"notes": ["Within 1.5 eV of the Fermi level the density of states, per eV and atom and averaged over about 0.1 eV, is highest (1.24) at +1.10 eV. Within 1.5 eV of the Fermi level it is lowest (0.30) at −0.70 eV."]}, "run_times": {"this_property": ["Our DFT code, r²SCAN single point with density of states (8 atoms, 507 k-points, 3,456-point k-mesh for the density of states, spin-polarised): 55 s on 16 vCPUs (AMD EPYC)."]}}